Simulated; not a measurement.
{"formula": "MgMn2S4", "space_group": "P2/m", "property": "Bader charges", "method": {"name": "r²SCAN, with Bader's analysis of the density", "program": "our DFT code", "known_error": "In our tests on over 100 crystals, our DFT code's and VASP's mean charges of an element differed by 0.01 e in the median, and by about 0.3 e at most, in perchlorates, where our DFT code's match a calculation with all the electrons."}, "notes": ["Sites are numbered by element in the order of the structure's list, and are given only where an element's atoms differ by 0.05 e or more.", "A Bader charge is not an oxidation state: in a salt it's usually smaller, and in an alloy it also counts how the atoms share the space.", "Our own script averages the atoms' charges, and gives any maximum of the density on a bond between two like atoms of a non-metal or metalloid to those atoms.", "The remaining notes are on the crystal's structure and ground state.", "r²SCAN can choose the wrong magnetic order, or give one to a crystal that really has none."], "caution": "The crystal's structure or ground state is in some doubt; see the notes after the results.", "structure": {"cell": {"a": 6.032, "b": 3.404, "c": 6.355, "beta": 91.74}, "sites": [["Mg", "1a", 0, 0, 0], ["Mn", "1d", 0.5, 0, 0], ["Mn", "1f", 0, 0.5, 0.5], ["S", "2m", 0.205, 0, 0.6659], ["S", "2n", 0.2886, 0.5, 0.1598]], "relaxed_in": "r²SCAN", "starting_structure": "a calculated one from the Materials Project"}, "values": {"mean_charges_e": {"Mg": 1.69, "Mn": 1.33, "S": -1.09}, "charges_of_unlike_sites_e": {"S1": -1.04, "S2": -1.13}, "mean_basin_volumes_Å3": {"Mg": 5.4, "Mn": 10.4, "S": 26.0}}, "ground_state": {"method": "r²SCAN", "program": "our DFT code", "energy_above_hull_meV_per_atom": 77, "magnetic_order": "antiferromagnetic"}, "notes_on_the_results": {"notes": ["The remaining notes are on the crystal's structure and ground state.", "Another structure of this formula, one from the Materials Project in space group Imma, lies 35 meV per atom below the crystal.", "In its magnetic order, a distortion shifts atoms by up to 0.01 Å, which is averaged out in the structure that is given.", "Without a U, the gap in r²SCAN of a compound with moments on an open d shell can be several times too narrow."]}, "run_times": {"this_property": ["Our DFT code, r²SCAN single point with Bader charges (14 atoms, 162 k-points, spin-polarised): 26 s on 16 vCPUs (AMD EPYC)."]}}